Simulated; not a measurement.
{"formula": "Mg2Te3", "space_group": "C2/c", "property": "phonon spectrum", "method": {"name": "harmonic phonons by finite displacements in r²SCAN+rVV10", "program": "The DFT code for the forces and phonopy 4.13 for the interpolation, with our own scripts for the force constants and sums", "known_error": "In our tests of r²SCAN on insulators without moments, the highest optical frequency at Γ, without any longitudinal shift, was typically 1.3% from the measured one (91 crystals) and the entropy at 298 K 1.2% (62), with nine in ten within about 6 and 4%, but one soft polar mode was 30% too low."}, "notes": ["The force constants are from frozen waves at 6 distinct wavevectors, on a superlattice that is at least 12 Å across.", "The LO–TO splitting is from Born charges and ε∞ found by perturbation theory with r²SCAN.", "The optical frequencies at Γ are without the shift of the longitudinal modes.", "The sums over the modes are given whether or not the crystal survives to each temperature, and leave out anharmonicity and thermal expansion.", "An instability between the calculated wavevectors could be missed, as could a weak one to a uniform strain.", "The Debye temperature is that of a Debye spectrum with the same mean frequency, and can lie far from the usual one, which rests on the sound waves.", "The dispersion's lines are in the reciprocal axes of the conventional cell, and run from Γ up to the wave that doubles the primitive cell. A point with * is interpolated, which is least sure for the lowest branches, and can make a real mode imaginary. At ζ = 0 the longitudinal modes have their shift for that direction.", "Wavevectors q are in the reciprocal axes of the conventional cell.", "The values leave out spin–orbit coupling.", "The remaining notes are on the crystal's structure and ground state.", "The gap in r²SCAN+rVV10 is typically 20 to 30% too narrow, by our tests."], "structure": {"cell": {"a": 11.907, "b": 6.109, "c": 8.158, "beta": 103.43}, "sites": [["Mg", "8f", 0.12, 0.1897, 0.1001], ["Te", "4e", 0, 0.8727, 0.25], ["Te", "8f", 0.1818, 0.4246, 0.4144]], "relaxed_in": "r²SCAN+rVV10", "starting_structure": "a calculated one from the Open Quantum Materials Database"}, "values": {"has_imaginary_modes": false, "highest_frequency_cm-1": 292, "optical_frequencies_at_gamma_cm-1": [53, 55, 65, 68, 71, 76, 79, 79, 97, 98, 103, 105, 128, 153, 153, 165, 171, 177, 178, 197, 205, 213, 220, 225, 227, 232, 239], "highest_longitudinal_frequency_at_gamma_cm-1": 281, "frequencies_at_zone_boundary_cm-1": {"q = (1, 0, 0)": [21, 35, 39, 52, 55, 61, 62, 65, 65, 77, 77, 78, 90, 110, 118, 121, 149, 152, 186, 187, 188, 198, 205, 207, 216, 218, 227, 232, 241, 292], "q = (1, 0, 1/2)": [28, 28, 47, 47, 54, 54, 65, 65, 77, 77, 89, 89, 101, 101, 118, 118, 151, 151, 190, 190, 190, 190, 203, 203, 215, 215, 229, 229, 254, 254], "q = (1/2, 1/2, 1/2)": [32, 46, 53, 55, 56, 65, 66, 69, 72, 77, 79, 94, 95, 110, 116, 116, 150, 152, 172, 175, 180, 190, 199, 209, 215, 217, 228, 228, 240, 269], "q = (0, 0, 1/2)": [35, 35, 47, 47, 64, 64, 72, 72, 80, 80, 89, 89, 90, 90, 118, 118, 153, 153, 169, 169, 176, 176, 202, 202, 217, 217, 225, 225, 257, 257], "q = (1/2, 1/2, 0)": [38, 39, 53, 56, 61, 64, 69, 72, 75, 77, 82, 82, 95, 108, 115, 120, 150, 151, 171, 174, 183, 188, 200, 216, 221, 228, 228, 235, 238, 240]}, "dispersion_cm-1": {"(ζ, 0, 0)": {"ζ = 0": [0, 0, 0, 54, 55, 65, 68, 71, 76, 79, 79, 97, 98, 104, 105, 128, 153, 153, 171, 177, 178, 187, 197, 213, 218, 225, 227, 229, 232, 239], "ζ = 1/2*": [21, 26, 37, 37, 51, 67, 67, 68, 72, 76, 78, 87, 93, 108, 111, 126, 151, 152, 178, 183, 183, 193, 200, 211, 216, 217, 226, 230, 240, 270], "ζ = 1": [21, 35, 39, 52, 55, 61, 62, 65, 65, 77, 77, 78, 90, 110, 118, 121, 149, 152, 186, 187, 188, 198, 205, 207, 216, 218, 227, 232, 241, 292]}, "(0, ζ, 0)": {"ζ = 0": [0, 0, 0, 53, 57, 65, 68, 71, 78, 79, 79, 97, 98, 103, 108, 128, 153, 153, 165, 172, 177, 178, 205, 213, 219, 220, 225, 227, 239, 258], "ζ = 1/2*": [33, 42, 44, 55, 58, 67, 69, 73, 74, 77, 79, 89, 96, 110, 112, 120, 150, 151, 172, 178, 183, 186, 201, 218, 221, 226, 229, 231, 238, 242], "ζ = 1": [21, 35, 39, 52, 55, 61, 62, 65, 65, 77, 77, 78, 90, 110, 118, 121, 149, 152, 186, 187, 188, 198, 205, 207, 216, 218, 227, 232, 241, 292]}, "(0, 0, ζ)": {"ζ = 0": [0, 0, 0, 53, 55, 65, 68, 71, 76, 79, 79, 97, 98, 104, 105, 128, 153, 153, 165, 171, 177, 178, 197, 205, 213, 225, 227, 232, 239, 275], "ζ = 1/4*": [21, 23, 42, 51, 52, 66, 69, 70, 77, 78, 82, 88, 96, 109, 113, 119, 153, 153, 166, 170, 177, 177, 198, 204, 213, 225, 225, 231, 241, 270], "ζ = 1/2": [35, 35, 47, 47, 64, 64, 72, 72, 80, 80, 89, 89, 90, 90, 118, 118, 153, 153, 169, 169, 176, 176, 202, 202, 217, 217, 225, 225, 257, 257]}}, "density_of_states": {"bin_width_cm-1": 20, "percent_of_modes": [0, 6, 10, 18, 9, 8, 2, 7, 7, 8, 11, 9, 4, 1, 0]}, "mean_frequency_cm-1": 134, "mean_frequency_by_element_cm-1": {"Mg": 193, "Te": 94}, "debye_temperature_of_the_mean_frequency_K": 256, "widest_gap_cm-1": 21, "branch_groups": [{"branches": 16, "range_cm-1": [0, 128], "kinetic_energy_percent": {"Te": 90, "Mg": 10}}, {"branches": 2, "range_cm-1": [149, 153], "kinetic_energy_percent": {"Te": 98}}, {"branches": 12, "range_cm-1": [165, 292], "kinetic_energy_percent": {"Mg": 86, "Te": 14}}], "zero_point_energy_meV_per_atom": 24.8, "vibrational_free_energy_meV_per_atom": {"50 K": 24, "100 K": 17, "200 K": -8, "298 K": -45, "600 K": -202, "1000 K": -470}, "vibrational_entropy_J_per_K_mol_atoms": {"50 K": 7.1, "100 K": 17.0, "200 K": 31.4, "298 K": 40.7, "600 K": 57.8, "1000 K": 70.4}, "isochoric_heat_capacity_J_per_K_mol_atoms": {"50 K": 10.6, "100 K": 18.1, "200 K": 22.7, "298 K": 23.9, "600 K": 24.7, "1000 K": 24.8}, "isochoric_specific_heat_at_298_K_J_per_g_K": 0.277, "mean_on_site_force_constant_N_per_m": {"Mg": 58, "Te": 85}, "rms_displacement_along_one_axis_at_298_K_Å": {"Mg": 0.147, "Te": 0.125}, "rms_displacement_along_one_axis_at_0_K_Å": {"Mg": 0.067, "Te": 0.043}, "rms_displacement_by_axis_at_298_K_Å": {"Mg": {"a": 0.171, "b": 0.143, "c": 0.124}, "Te": {"a": 0.15, "b": 0.115, "c": 0.109}}}, "ground_state": {"method": "r²SCAN+rVV10", "program": "dft", "energy_above_hull_meV_per_atom": 84, "magnetic_order": "none"}, "notes_on_the_results": {"notes": ["The zone's boundary is listed only where a wave doubles the cell. The softest mode there has 89% of its kinetic energy on Te and 11% on Mg, and moves the atoms mostly along a."]}, "run_times": {"this_property": ["r²SCAN+rVV10 single point (10 atoms, 120 k-points): 29 s on 4 vCPUs (Intel Xeon).", "r²SCAN+rVV10 single point, 70 runs: from 9 s (10 atoms, 120 k-points) to 1.8 min (20 atoms, 60 k-points) on 16 vCPUs, summing to 39 min.", "r²SCAN DFPT permittivity and Born charges with their ground state (10 atoms, 60 k-points, further k-points of its own for the field's response): 49 s on 16 vCPUs (Intel Xeon).", "phonopy, phonon spectrum and thermal properties from given force constants (10 atoms): 3 s on 4 vCPUs (AMD EPYC).", "phonopy, phonon density of states from given force constants (10 atoms): 2 s on 4 vCPUs (AMD EPYC).", "phonopy, phonon dispersion from given force constants (10 atoms): 2 s on 4 vCPUs (AMD EPYC).", "Together these used 11 vCPU-hours."]}}